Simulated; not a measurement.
{"fragment": "SiF2I", "formula": "SiF2I", "face": "CsCl-type RuSi(110)", "about": "Part of a network of reactions for the thermal atomic layer deposition of RuSi on itself. The slab was cut from the crystal at rev-vdW-DF2's lattice (a = 2.931 Å), and is 6.3 Å thick, with its lowest 50% of atoms held and Ru and Si outermost. In rev-vdW-DF2 it had the lowest surface energy of 8 endings of 5 low-index faces that aren't polar, each in its smallest cell, at chemical potentials midway between those of the film's equilibria with its two neighbouring solids. In rev-vdW-DF2's tests of this slab with Cl, CO and an adatom, a finer k-mesh than the energies' moved an energy of adsorption by up to 0.03 eV (1.5%), a wider cell (where the site was the same) by 0.02 eV (1.1%), and more held layers by 0.04 eV (2.2%), where the percentages are of those energies' mean size. The film is taken to be this form of the crystal, though it may grow in another, or be amorphous.", "method": "Plane-wave PAW DFT. rev-vdW-DF2 made the structures and vibrations, from starts that learned potentials proposed, and r²SCAN+rVV10, optB88-vdW and RPBE are single points on those structures. optB88-vdW is close kin to rev-vdW-DF2, so their agreement shows little, and RPBE has no dispersion, so it binds large fragments too weakly. A star marks what is adsorbed. Each fragment is alone in its cell on a clean face, where a film that grows is crowded and rough. Energies are electronic, with no zero-point energy unless they say so. The slab is Ru32Si32, with its lowest 32 atoms held, in a cell of 0.97 nm² by 22.5 Å, with a dipole correction. Its k-mesh is 2×2 shifted for structures and 3×3 for energies, which are extrapolated from a Gaussian smearing of 0.2 eV. Each energy had a search for lower electronic states. rev-vdW-DF2's also tested for a magnet, and the other methods have spin only where it found one. Free molecules and solids were relaxed in rev-vdW-DF2 too, in cells and meshes of their own, and each method has one cutoff for them and the slab. Atoms count as bonded within 1.22 times the sum of their covalent radii plus 0.1 Å, and hollows of different stacking aren't told apart. Wavenumbers are with the slab held still, so by the reduced mass the stretch of a bond to one of its atoms is too low, by up to about half where that atom is much the lighter.", "search": "The learned potential PET-MAD relaxed 112 starts, which were made by docking it at random sites. It then tried 64 changes to the lowest. Another learned potential relaxed 144 more starts. DFT relaxed 2 of the proposed structures.", "known_errors": ["Against 9 binding energies of H, O and small molecules on Ru, Rh and Ir, derived from measurements, the mean absolute error was 0.33 eV (29% of the mean size) in rev-vdW-DF2, 0.49 (43%) in r²SCAN+rVV10, 0.33 (29%) in optB88-vdW and 0.29 (25%) in RPBE. In rev-vdW-DF2, all of them were too strong. RPBE's error is mostly that of NH₃ and two alkanes, which it binds too weakly or not at all. In rev-vdW-DF2, 7 differences between them of over 0.2 eV (0.61 on average) were 25% off, and 100% had the right sign. So rev-vdW-DF2 missed our pass mark (0.2 eV and 25%, with differences under 50% off and 85% right in sign). Trends between faces are barely tested. No measured case had a halogen, a precursor or a large ligand, or was on Mo or a compound.", "A random 75 early fragments were searched again, about three times as hard and from another seed. In rev-vdW-DF2 that found a state over 0.1 eV lower (3% of a mean formation energy) in 6 of them, by at most 0.8 eV. The larger ones among them had had about 50 to 65 starts on PET-MAD, where later ones have 112."], "first_starts_that_became_something_else_on_PET-MAD": {"SiF2* + I*": 3, "SiFI* + F*": 1}, "formation_energy_eV": {"reaction": "2 HF(g) + SiH4(g) + HI(g) → SiF2I* + 3.5 H2(g)", "rev-vdW-DF2": -4.92, "r²SCAN+rVV10": -5.19, "optB88-vdW": -5.0, "RPBE": -3.75, "range": "1.44 eV, 31% of their mean size (0.27 eV without RPBE)", "signs": "agree"}, "in_rev-vdW-DF2": {"bonded": "Si to 1 Ru; I to 1 Ru", "bonds_to_the_slab_Å": {"Si2–Ru(s)": [2.34], "I4–Ru(s)": [2.8]}, "own_bonds_Å": {"F1–Si2": 1.61, "Si2–F3": 1.61, "Si2–I4": 2.65}, "bader_charge_e": 0.0, "bader_charges_e": {"F1": -0.86, "Si2": 2.04, "F3": -0.86, "I4": -0.31}, "work_function_eV": {"clean": 5.14, "with_it": 5.43}, "d_band_centre_of_the_bonded_atoms_when_clean_eV": -1.33, "largest_move_of_a_slab_atom_Å": 0.11, "wavenumbers_cm-1": "32 38 49 99 134 154 176 178 302 363 810 851", "poses_and_their_eV_above_it_on_the_structures_mesh": [["Si to 1 Ru; I to 1 Ru", 0.0], ["Si to 1 Ru; I to 1 Ru", 0.05]], "structure_Å": "F1 0.00 0.00 3.20; Si2 0.76 -1.09 2.29; F3 2.05 -1.46 3.18; I4 -0.75 -3.22 2.75; Ru(s) 0.86 -0.94 -0.04; Ru(s) -0.84 -3.34 -0.05"}, "run_times": ["a search for a fragment's poses with the learned potential PET-MAD (68 atoms): 301 s on 16 vCPUs (Intel Xeon).", "relaxations with a learned potential, and not DFT (68 atoms): 7 s on one shared H100.", "rev-vdW-DF2 relaxation of a slab, 3 runs (64 to 68 atoms): 22 to 61 s each on 16 vCPUs (AMD EPYC, Intel Xeon).", "rev-vdW-DF2 single point on a slab, with a search for lower electronic states, 3 runs (64 to 68 atoms): 13 to 146 s each on 16 vCPUs (AMD EPYC).", "r²SCAN+rVV10 single point on a slab, with a search for lower electronic states, 2 runs (64 to 68 atoms): 57 to 72 s each on 16 vCPUs (AMD EPYC).", "optB88-vdW single point on a slab, with a search for lower electronic states, 2 runs (64 to 68 atoms): 25 to 43 s each on 16 vCPUs (AMD EPYC, Intel Xeon).", "RPBE single point on a slab, with a search for lower electronic states, 2 runs (64 to 68 atoms): 15 to 20 s each on 16 vCPUs (AMD EPYC).", "rev-vdW-DF2 force constants of an adsorbate by finite differences in the DFT code (68 atoms): 187 s on 16 vCPUs (AMD EPYC)."]}